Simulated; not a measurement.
{"formula": "MgHg2CdTe4", "space_group": "I-42m", "property": "point defect", "of": {"defect": "F on Te's site"}, "method": {"name": "r²SCAN+rVV10 supercell at one k-point, searched from several starting structures in PBEsol, corrected for its size, and set against HSE06's band edges", "program": "VASP 6.6.1, with our DFT code for the band edges and the permittivity, and pydefect 0.10.1 for the correction", "known_error": "Twenty donors' levels were 0.15 eV from measured ones on average, but the seven deeper than 0.1 eV were 0.4 off and the worst 1.4; formation energies were 0.5 eV off for Schottky and Frenkel pairs, nearly all in halides, and a like calculation of neutral oxygen vacancies was 0.8 eV off."}, "notes": ["Charges from +1 to −3 were calculated, in a supercell of 48 atoms whose images lie 12.2 Å apart. There, at one mean-value k-point, away from Γ, VASP relaxed 22 defect structures with PBEsol, and then, with r²SCAN+rVV10, the best at each charge that the defect held. A relaxation stops, often at its first step in the second functional, once it is predicted to gain under 4 meV more in the first or 8 meV in the second, and that gain is counted. One that runs out of steps may have up to 50 meV left. The size correction (after Kumagai and Oba) uses a static permittivity of 13.0 to 15.5 by axis.", "F₂ is taken as no richer than at 1000 K and 1 bar, and all else is at 0 K.", "Only the nearest neighbours are listed, so longer bonds may be left out.", "The remaining notes are on the crystal's structure and ground state.", "The ground state's two gaps alone don't show whether spin–orbit coupling has inverted the bands.", "Without spin–orbit coupling, a narrow gap in r²SCAN+rVV10 of a compound of Sb, Te, Hg or Tl can be too wide as well as too narrow.", "With spin–orbit coupling a gap in r²SCAN+rVV10 is usually too narrow, unless the bands are inverted, so it needn't be nearer the real one than the gap without."], "structure": {"cell": {"a": 6.513, "c": 12.954}, "sites": [["Mg", "2a", 0, 0, 0], ["Hg", "4d", 0, 0.5, 0.25], ["Cd", "2b", 0, 0, 0.5], ["Te", "8i", 0.2475, 0.2475, 0.1231]], "relaxed_in": "r²SCAN+rVV10", "starting_structure": "a calculated one from the Alexandria database"}, "values": {"host_band_gap_eV": 1.11, "stable_charges": [1, -1], "transition_levels": [{"charges": "+1/-1", "above_valence_band_eV": 0.9, "below_conduction_band_eV": 0.22}], "formation_energy_with_fermi_level_at_valence_band_top_eV": {"+1": 1.24, "-1": 3.03, "-2": 4.68, "-3": 5.77}, "formation_energy_with_fermi_level_in_mid_gap_eV": 1.8, "growth_for_these_energies": {"favours_the_defect": "most", "chemical_potentials_from_elements_at_0_K_eV": {"F": -4.94, "Te": -0.32}, "in_equilibrium_with": ["the phases into which the crystal would decompose, in its place", "elemental Hg", "solid HgTe from the Materials Project", "solid MgTe from the Materials Project", "solid MgF₂ from the Materials Project"]}}, "ground_state": {"method": "r²SCAN+rVV10", "program": "our DFT code", "energy_above_hull_meV_per_atom": 11, "magnetic_order": "none"}, "notes_on_the_results": {"notes": ["Aligned by the mean electrostatic potential, HSE06's valence-band top lies 0.22 eV below r²SCAN+rVV10's, and its conduction-band bottom 0.18 eV above r²SCAN+rVV10's, whose gap is 0.71 eV with the supercell's settings. These values leave out spin–orbit coupling, which narrows the ground state's gap by 0.24 eV. Unless it is said below, a deep level stays put while those edges move, so its depth changes by that edge's shift.", "The level (+1/−1) takes more than one electron at once (negative U), and there the charge 0 lies 0.21 eV higher by a hydrogen-like estimate.", "At a charge of +1, it has 1 Mg at 1.85 Å and 1 Cd at 2.29 Å, where Te had 1 Mg at 2.78 Å, 1 Cd at 2.82 Å and 2 Hg at 2.83 Å (of which 2 Hg are now 4.15 to 4.29 Å away), and lies 1.0 Å off the site, and 2 Hg atoms have moved 0.7 Å away from the defect's site. At a charge of −1, it has 1 Mg at 1.86 Å and 1 Cd at 2.32 Å, where Te had 1 Mg at 2.78 Å, 1 Cd at 2.82 Å and 2 Hg at 2.83 Å (of which 2 Hg are now 3.04 to 3.74 Å away), and lies 1.4 Å off the site, and one Hg atom has moved 1.5 Å towards the defect's site.", "At a charge of −3 it or the atoms near it can rearrange, but the best such structure that was found misses being stable by 0.51 eV where it comes nearest: it has 1 Mg at 1.86 Å and 1 Cd at 2.33 Å, where Te had 1 Mg at 2.78 Å, 1 Cd at 2.82 Å and 2 Hg at 2.83 Å (of which 2 Hg are now 3.32 to 3.39 Å away), and lies 2.3 Å off the site, and 2 Hg atoms have moved 1.7 Å towards the defect's site.", "These energies put the crystal 11 meV per atom above its competing phases of other formulas, which is within the functional's error, so it is taken as level with them, which narrows the chemical potentials' range or fixes them."]}, "run_times": {"this_property": ["Our DFT code, r²SCAN single point, 2 runs (8 atoms): 9 s (32 k-points) and 15 s (147 k-points) on 4 vCPUs (AMD EPYC).", "Our DFT code, r²SCAN single point with band energies, 3 runs (8 atoms, 75 k-points): from 11 s (bands at 3 k-points) to 27 s (bands at 61 k-points) on 4 vCPUs (AMD EPYC), summing to 50 s.", "Our DFT code, HSE06 single point (8 atoms, 75 k-points): 44 s on 16 vCPUs (AMD EPYC).", "Our DFT code, r²SCAN DFPT Γ-point phonons, permittivity and Born charges with their ground state (8 atoms, 147 k-points, further k-points of its own for the field's response): 89 s on 16 vCPUs (AMD EPYC).", "pydefect, finite-size charge corrections, 25 runs: 2 to 4 s each on 4 vCPUs (Intel Xeon), summing to 61 s.", "Its runs, timed or not, include those on the perfect crystal, and any on an element, but not those behind its hull of competing phases."]}}